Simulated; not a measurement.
{"formula": "VO(OH)2", "space_group": "C2/c", "property": "dielectric response", "method": {"name": "r²SCAN+U+rVV10 (U = 1 eV on V) finite displacements for the vibrations and the Born charges, by forces and Berry phases, and HSE06 perturbation theory for the electronic permittivity, at 0 K, in its magnetic order", "program": "dft", "known_error": "In our tests of this method on magnetic insulators in which HSE06 gave a value, most of them with a U, the electronic permittivity was typically 5% from the measured one (12 crystals, whose mean errors reached 10%), and the static one typically 7% (15, many measured at room temperature, whose mean errors reached 21%), but no tested crystal was molecular or hydrogen-bonded or was made of layers or chains."}, "notes": ["Perturbation theory here doesn't take r²SCAN with spin, so the electronic permittivity is HSE06's, on the same structure.", "Harmonic stretches of bonds to H lie several per cent above the real ones.", "Any group that turns in the real crystal, and would add to the static permittivity, is held here in one orientation.", "The indices and the reflectance, at normal incidence, hold well below the gap and above the vibrations, and the polarisability is by Clausius and Mossotti's relation. A single permittivity is a mean over directions, and the single index and the reflectance follow from the mean electronic permittivity. The principal indices are listed lowest first, and the birefringence is their spread.", "Tensors have x along a and y in the plane of a and b, and a Born tensor is that of the atom at its site's listed position, with a row for each direction of the field. An element's sites are numbered in the structure's order.", "The listed frequencies are harmonic, at Γ and transverse, with each degenerate set given once. Stability away from Γ wasn't calculated.", "The remaining notes are on the crystal's structure and ground state.", "r²SCAN+U+rVV10 can choose the wrong magnetic order, or give one to a crystal that really has none.", "A U can give moments to a compound with one d electron that really has none, as it does the metal SrVO₃, and VO₂, whose ions really pair."], "caution": "Some of these results are doubtful; see the notes after them.", "structure": {"cell": {"a": 10.465, "b": 3.845, "c": 6.004, "beta": 124.03}, "sites": [["V", "4e", 0, 0.0841, 0.25], ["O", "4e", 0, 0.5071, 0.25], ["O", "8f", 0.1484, 0.002, 0.1455], ["H", "8f", 0.2251, 0.1898, 0.7387]], "relaxed_in": "r²SCAN+U+rVV10 (U = 1 eV on V)", "starting_structure": "a calculated one from the Materials Project"}, "values": {"static_permittivity": 7.99, "electronic_permittivity": 3.71, "ionic_permittivity": 4.28, "refractive_index": 1.93, "principal_refractive_indices": [1.811, 1.884, 2.074], "birefringence": 0.263, "reflectance_below_the_gap": 0.1, "electronic_polarisability_Å3_per_formula_unit": 5.67, "static_permittivity_tensor": [[8.47, 0, 0.65], [0, 7.52, 0], [0.65, 0, 7.99]], "electronic_permittivity_tensor": [[3.38, 0, -0.13], [0, 4.3, 0], [-0.13, 0, 3.45]], "born_charges_e": [{"site": "V", "mean": 3.92, "tensor": [[3.21, 0, -0.61], [0, 4.89, 0], [-0.62, 0, 3.66]]}, {"site": "O1", "mean": -1.82, "tensor": [[-0.77, 0, 0.08], [0, -3.89, 0], [0.04, 0, -0.8]]}, {"site": "O2", "mean": -1.83, "tensor": [[-2.09, 0.2, -0.25], [0.13, -1.45, -0.1], [-0.18, -0.15, -1.94]]}, {"site": "H", "mean": 0.78, "tensor": [[0.87, 0.71, 0.51], [0.41, 0.95, 0.35], [0.47, 0.51, 0.51]]}], "infrared_active_frequencies_cm-1": [259, 292, 331, 365, 449, 465, 531, 564, 791, 851, 1023, 1085, 1237, 2928, 3092], "permittivity_that_each_adds": [0.58, 0.41, 0.13, 0.92, 0.89, 0.1, 0.03, 0.14, 0.12, 0.58, 0.01, 0.08, 0.05, 0.09, 0.15], "other_optical_frequencies_cm-1": [116, 188, 247, 258, 302, 341, 417, 433, 438, 543, 543, 794, 861, 1048, 1149, 1242, 2928, 3096], "highest_polar_longitudinal_frequency_cm-1": 3300}, "measured": ["Measured: refractive index 1.9 (duttonite, at 589 nm, mineral optical data)."], "ground_state": {"method": "r²SCAN+U+rVV10", "program": "dft", "energy_above_hull_meV_per_atom": 0, "magnetic_order": "ferromagnetic", "kind_of_order_is_decided_in_this_method": false}, "notes_on_the_results": {"notes": ["Light that passes straight through the layers has indices of 1.884 and 2.074, which differ by 0.190.", "For a field straight across the layers the static permittivity is 8.92. Of the 4.28 that the ions add to the mean permittivity, 0.92 comes from the vibration at 365 cm⁻¹ (kinetic energy 89% O), 0.89 from that at 449 cm⁻¹ (59% O and 35% V) and 0.58 from that at 851 cm⁻¹ (80% O and 20% V). The lowest vibration that adds 0.1 or more is at 259 cm⁻¹ (88% O and 10% V), and adds 0.58. The polar vibrations' mean frequency, weighted by what each adds and taken over inverse squares, is 390 cm⁻¹.", "The lowest optical vibration's kinetic energy is 66% O and 31% V, and the highest one's 94% H.", "Where the gap without exact exchange is narrow or closed, as it is here, HSE06's electronic permittivity can be far off.", "The structure's symmetry forbids piezoelectricity.", "For comparison, the crystal was relaxed again and calculated wholly in PBEsol, with a U of 2.4 eV on V, without dispersion forces. Its volume there is 1.3% smaller. Its gap on the k-mesh is then 1.33 eV. That gives a mean electronic permittivity of 4.46 and a static one of 9.87, with the lowest vibration at 115 cm⁻¹. That relaxation, and any run in PBEsol with phonons or Berry phases, count in this record's times, but not in its values.", "The remaining notes are on the crystal's structure and ground state.", "The magnetic order is undecided, since the lowest states are too close to rank with confidence.", "The gap depends on the order: in r²SCAN+U+rVV10 and on the same k-points, another state, with opposed spins and no net moment, has a gap that is 0.28 eV wider."]}, "run_times": {"this_property": ["r²SCAN+U+rVV10 finite-difference Γ-point phonons with their ground state (12 atoms, 135 k-points, spin-polarised): 2.1 min on 16 vCPUs (AMD EPYC).", "r²SCAN+U+rVV10 single point with Berry-phase polarisation, 19 runs (12 atoms, 8×8×8 k-mesh, spin-polarised): 10 to 34 s each on 16 vCPUs, summing to 7.5 min.", "HSE06 single point (12 atoms, 45 k-points, spin-polarised): 64 s on 16 vCPUs (AMD EPYC).", "HSE06 DFPT permittivity and Born charges with their ground state (12 atoms, 45 k-points, further k-points of its own for the field's response, spin-polarised): 2.9 min on 16 vCPUs (AMD EPYC).", "PBEsol+U single point, 4 runs (12 atoms, spin-polarised): from 5 s (45 k-points, light settings) to 9 s (96 k-points) on 4 vCPUs (AMD EPYC), summing to 30 s.", "PBEsol+U search for the lowest filling of the orbitals, 2 runs (12 atoms, 36 k-points, spin-polarised, light settings): 4 s each on 4 vCPUs (AMD EPYC).", "PBEsol+U relaxation (12 atoms, 96 k-points, spin-polarised, 9 steps): 18 s on 4 vCPUs (AMD EPYC).", "PBEsol+U relaxation (12 atoms, 360 k-points, spin-polarised, 2 steps): 10 s on 16 vCPUs (AMD EPYC).", "PBEsol+U single point with band energies (12 atoms, 360 k-points, bands at 165 k-points, spin-polarised): 14 s on 16 vCPUs (AMD EPYC).", "PBEsol+U single point with band energies (12 atoms, 360 k-points, bands at 12 k-points, spin-polarised): 15 s on 4 vCPUs (AMD EPYC).", "PBEsol+U DFPT Γ-point phonons, permittivity and Born charges with their ground state (12 atoms, 180 k-points, further k-points of its own for the field's response, spin-polarised): 58 s on 16 vCPUs (AMD EPYC).", "Together these used 4.1 vCPU-hours."]}}